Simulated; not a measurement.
{"formula": "Tl3CeBr6", "space_group": "P2_1/c", "property": "effective masses", "method": {"name": "r²SCAN+U without spin–orbit coupling or phonons, as the bare bands' conductivity masses, averaged over each edge's carriers at 300 K", "program": "The DFT code and BoltzTraP2 26.3.1"}, "notes": ["A carrier's mass is the harmonic mean over directions.", "The distance to the next band is the least at one k-point, among the states within 0.1 eV of the edge.", "A density-of-states mass is that of one band with both spins which would hold as many carriers.", "Spin–orbit coupling on its heavy atoms can change the masses markedly.", "The moments are held in their order, which a real crystal may have lost at 300 K. Another order, even of nearly the same energy, can halve or double a heavy mass.", "Values are capped at 50 mₑ. A heavier mass is only rough, and the interpolation's noise can make it far too light.", "These masses can depend strongly on the U, and with the same U two codes differed by a quarter in one of our tests. Real carriers in such a crystal may hop as small polarons, which are left out.", "Coordinates of k are in the reciprocal axes of the conventional cell.", "The remaining notes are on the crystal's structure and ground state.", "In our tests on UO₂, CeO₂ and CeF₃, the gap in r²SCAN+U was about 1 to 3 eV too narrow (against the measured gaps in Chen and Kaltsoyannis, J. Phys. Chem. C 126, 11426, 2022; Lukens et al., Chemical Science, 2023; and Itoh et al., Journal of Luminescence, 2009).", "r²SCAN+U can choose the wrong magnetic order, or give one to a crystal that really has none."], "caution": "Some of these results are doubtful; see the notes after them.", "structure": {"cell": {"a": 7.733, "b": 8.691, "c": 13.078, "beta": 121.07}, "sites": [["Tl", "2a", 0, 0, 0], ["Tl", "4e", 0.1964, 0.0901, 0.7348], ["Ce", "2d", 0.5, 0, 0.5], ["Br", "4e", 0.1354, 0.1651, 0.4499], ["Br", "4e", 0.2629, 0.7161, 0.4177], ["Br", "4e", 0.4147, 0.0664, 0.2594]], "relaxed_in": "r²SCAN+U (U = 1 eV on Ce)", "starting_structure": "a calculated one from the Open Quantum Materials Database"}, "values": {"electron_mass_mₑ": "over 50", "electron_masses_by_direction_mₑ": {"along b": "over 50", "at 2° from a": "over 50", "at 2° from the normal to the ab plane": "over 50"}, "electron_density_of_states_mass_mₑ": 24, "effective_density_of_conduction_states_at_300_K_per_cm3": 2.9e+21, "conduction_bottom_at": "zone-boundary point k = (0.5, 0.5, −0.5)", "distance_to_the_next_conduction_band_of_its_spin_eV": 0.0, "distance_to_the_conduction_bottom_of_the_other_spin_eV": 0.81, "hole_mass_mₑ": "over 50", "hole_masses_by_direction_mₑ": {"at 20° from the normal to the bc plane": "over 50", "along b": "over 50", "at 20° from c": "over 50"}, "hole_density_of_states_mass_mₑ": 21, "effective_density_of_valence_states_at_300_K_per_cm3": 2.5e+21, "valence_top_at": "Γ", "distance_to_the_next_valence_band_of_its_spin_eV": 0.0, "distance_to_the_valence_top_of_the_other_spin_eV": 0.95}, "ground_state": {"method": "r²SCAN+U", "program": "dft", "energy_above_hull_meV_per_atom": 27, "magnetic_order": "ferromagnetic", "kind_of_order_is_decided_in_this_method": false}, "notes_on_the_results": {"notes": ["Electrons, whose edge lies at the zone-boundary point k = (0.5, 0.5, −0.5): 70 mₑ along b, 78 at 2° from a and 260 at 2° from the normal to the ab plane, with a harmonic mean of 97. Their density-of-states mass, that of one band with both spins which would hold as many carriers as all their valleys do, is 23.5 mₑ. Two bands of one spin meet at the edge, to within 5 meV. The other spin's edge lies about 0.81 eV higher.", "The valence band comes within 0.02 eV of its top at the zone-boundary point k = (0.5, 0.5, −0.5) too.", "Holes, whose edge lies at Γ: 16000 mₑ at 20° from the normal to the bc plane, 26000 along b and over 100000 at 20° from c, with a harmonic mean of 28000. Their band comes within 0.02 eV of that edge at the zone-boundary point k = (0.5, 0.5, −0.5), where the gap counts as direct. Their density-of-states mass, that of one band with both spins which would hold as many carriers as all their valleys do, is 21.3 mₑ. Two bands of one spin meet at the edge, to within 5 meV. The other spin's edge lies about 0.95 eV lower.", "HSE06 puts the conduction bottom at zone-boundary point k = (0.5, 0, 0), so the electrons' masses may differ from these.", "HSE06 puts the valence top at zone-boundary point k = (0, 0.5, 0.5), so the holes' masses may differ from these.", "The gap of these bands, 2.13 eV, is well under HSE06's, 4.34, so their edges may be other states than the real ones, or have other shapes.", "The conduction band may be cerium's 4f, which r²SCAN misplaces.", "The interpolation failed our checks on a uniform k-mesh of 72 points, so these masses are from one of 200, with any finer points near the band edges.", "A check of the slopes at some points suggests that the interpolation makes the holes about 10% too heavy.", "The remaining notes are on the crystal's structure and ground state.", "The magnetic order is undecided, since the lowest states are too close to rank with confidence. The spins lie 7.7 Å or more apart and hardly couple, so they would be paramagnetic at all but the lowest temperatures."], "on_the_method": {"known_error": "We have no test on magnets or on bands as narrow as its electrons' and holes', whose masses depend strongly on the functional and the U, and whose real carriers often hop as small polarons."}}, "run_times": {"this_property": ["r²SCAN+U single point with band energies, 9 runs (20 atoms, 60 k-points, spin-polarised): from 88 s (bands at 1 k-point) to 6.7 min (bands at 320 k-points) on 16 vCPUs, summing to 38 min.", "BoltzTraP2, band interpolation and Boltzmann transport, 2 runs (20 atoms, 8 bands): 3 s (31 irreducible k-points) and 3 s (102 irreducible k-points) on 4 vCPUs (AMD EPYC).", "Together these used 10 vCPU-hours."]}}